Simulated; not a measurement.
{"formula": "SrCu2In3", "space_group": "Cmcm", "property": "Bader charges", "method": {"name": "r²SCAN, with Bader's analysis of the density", "program": "our DFT code", "known_error": "In our tests on over 100 crystals, our DFT code's and VASP's mean charges of an element differed by 0.01 e in the median, and by about 0.3 e at most, in perchlorates, where our DFT code's match a calculation with all the electrons."}, "notes": ["Sites are numbered by element in the order of the structure's list, and are given only where an element's atoms differ by 0.05 e or more.", "A Bader charge is not an oxidation state: in a salt it's usually smaller, and in an alloy it also counts how the atoms share the space.", "Our own script averages the atoms' charges, and gives any maximum of the density on a bond between two like atoms of a non-metal or metalloid to those atoms.", "Electrons between the atoms, as in an electride, count as an atom's unless the density has a maximum there."], "values": {"mean_charges_e": {"Sr": 1.35, "Cu": -0.3, "In": -0.25}, "charges_of_unlike_sites_e": {"In1": -0.16, "In2": -0.29}, "mean_basin_volumes_Å3": {"Sr": 21.9, "Cu": 17.1, "In": 26.0}}, "structure": {"cell": {"a": 11.191, "b": 8.76, "c": 5.469}, "sites": [["Sr", "4c", 0, 0.1655, 0.25], ["Cu", "8e", 0.2943, 0, 0], ["In", "4c", 0, 0.5642, 0.25], ["In", "8g", 0.1914, 0.7825, 0.25]], "relaxed_in": "r²SCAN", "starting_structure": "a calculated one from the Alexandria database"}, "ground_state": {"method": "r²SCAN", "program": "our DFT code", "energy_above_hull_meV_per_atom": 79, "magnetic_order": "none"}, "run_times": {"this_property": ["Our DFT code, r²SCAN single point with Bader charges (12 atoms, 336 k-points): 15 s on 16 vCPUs (AMD EPYC)."]}}